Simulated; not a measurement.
{"formula": "Ca4Zn3F14", "space_group": "P-62m", "property": "large polarons", "method": {"name": "r²SCAN, by Fröhlich's model and Feynman's solution of it, from the band masses, the Born charges and the vibrations at Γ", "program": "dft", "known_error": "In our tests on six simple semiconductors and halides, the electrons' coupling lay within 20% of the value that follows from measurements in five (listed by Devreese, arXiv:cond-mat/0004497) and was half of it in CuCl (whose measured phonon we took from memory), and holes, edges of d or f bands and compounds of Pb, Bi or Po weren't tested."}, "notes": ["Masses are in electron masses, at the polar phonons' energy from each band edge, and α is the Fröhlich coupling. The model leaves out short-range forces, which can trap a carrier whatever its α.", "The remaining notes are on the crystal's structure and ground state.", "The gap of a halide in r²SCAN is typically 25 to 35% too narrow, by our tests."], "caution": "Some of these results are doubtful; see the notes after them.", "structure": {"cell": {"a": 6.436, "c": 6.964}, "sites": [["Ca", "2c", "1/3", "2/3", 0], ["Ca", "2e", 0, 0, 0.2288], ["Zn", "3g", 0.4128, 0, 0.5], ["F", "2d", "1/3", "2/3", 0.5], ["F", "3f", 0.7365, 0, 0], ["F", "3g", 0.7671, 0, 0.5], ["F", "6i", 0.3862, 0, 0.2192]], "relaxed_in": "r²SCAN", "starting_structure": "a guess, made by putting other elements into another crystal's structure, and relaxing or resizing it with learned potentials"}, "values": {"electron_frohlich_coupling": null, "electron_polaron_binding_meV": null, "electron_polaron_mass_m_e": null, "hole_frohlich_coupling": null, "hole_polaron_binding_meV": null, "hole_polaron_mass_m_e": null, "mean_longitudinal_polar_phonon_meV": null}, "ground_state": {"method": "r²SCAN", "program": "dft", "energy_above_hull_meV_per_atom": 46, "magnetic_order": "none"}, "notes_on_the_results": {"notes": ["A vibration at Γ is too near zero to tell whether the crystal would distort. It lies at 12i cm⁻¹, and its kinetic energy is 99% F.", "ε∞ is 2.37. What follows is for the undistorted crystal, and leaves out any vibration that stays imaginary with the long wave's own field. By the others, 1/ε∞ − 1/ε₀, as a mean over directions, is 0.351. The longitudinal polar modes that screen most lie between 28 and 67 meV. Of all this, only ε∞ counts as a value.", "Electrons, at Γ: the conductivity mass is 0.58, and α uses ⟨√m⟩² = 0.58. Summed over the polar modes, α is 4.59, and with a mean phonon of 48 meV the length √(ħ/2mω) is 11.7 Å. The polaron is bound by 236 meV, and its mass is 1.9. None of these numbers for the electrons counts as a value, since the crystal may distort.", "Holes, at L: the conductivity mass is 5.5, and α uses ⟨√m⟩² = 7.9. Summed over the polar modes, α is 16.86, and with a mean phonon of 49 meV the length √(ħ/2mω) is 3.2 Å. The polaron is bound by 1600 meV, and its mass is 81000. With the band's anisotropy, the coupling is taken to add to the polaron's mass as α = 29.78 would in a round band. By direction and band, the masses run from about 2.2 to 53 or more, so one mass stands for them only roughly. The polaron's binding and mass are unsure, since so strongly coupled a carrier may well trap itself and hop, which a large polaron's model doesn't describe. None of these numbers for the holes counts as a value, since the crystal may distort."]}, "run_times": {"this_property": ["r²SCAN DFPT Γ-point phonons, permittivity and Born charges with their ground state (21 atoms, 4×4×4 k-mesh, further k-points of its own for the field's response): 35 s on 16 vCPUs (AMD EPYC).", "r²SCAN single point with band energies, 2 runs (21 atoms, 4×4×4 k-mesh): 8 s (bands at 42 k-points) and 18 s (bands at 49 k-points) on 16 vCPUs.", "Together these used 16 vCPU-minutes."]}}